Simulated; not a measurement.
{"property": "adsorption energy", "adsorbate": "HfCl4", "adsorbate_name": "hafnium tetrachloride", "adsorbate_formula": "Cl4Hf", "surface": "Pt(111), with a quarter layer of O in fcc hollows (2×2)", "series": ["Adsorption of the compounds MCl4 on Pt(111), with a quarter layer of O in fcc hollows (2×2), changing the central atom M", "Adsorption of HfCl4 on metals with adsorbed O, changing the metal, with its usual cover of O"], "definition": "The energy of the slab with one adsorbate, less those of the relaxed clean slab and the free adsorbate, so that a negative one means binding. It has no zero-point, thermal or spin–orbit term.", "method": "Plane-wave PAW DFT, with a dipole correction and Gaussian smearing of 0.2 eV, extrapolated to none. r²SCAN+rVV10 relaxed the slabs at a cutoff of 570 eV with a shifted 2×2 mesh, and their energies are single points with a Γ-centred 3×3 mesh. rev-vdW-DF2 and vdW-DF2 each relaxed the lowest structure and its references again, with no search of its own (so a looser form may be lower in it) and with the slab scaled to its own lattice, at 510 eV (570 for vdW-DF2). The free adsorbate is in a box, at Γ with 0.01 eV of smearing. The DFT code's cutoffs are the middle of a smooth edge, and its single points have its search for lower electronic states. The slab's runs have no spin.", "slab": "The slab was cut from the bulk crystal, with 4 atomic layers. The lowest 2 are held at the bulk's places. Its cell has 64 Pt and 4 O, and one adsorbate on one side, which is 0.94 per nm².", "search": "The learned potential PET-MAD with D3 and another learned potential proposed poses from 208 starts and 48 further moves. DFT took a few steps in 10 trials, and went on to relax 4. The search was for the whole molecule, and didn't look for its reactions, whose products may lie much lower. Starts were put in contact, so a barrier may lie between the gas and a structure here.", "known_errors": "This sort of face wasn't checked against measurements. On others r²SCAN+rVV10 mostly bound small adsorbates too strongly, with mean errors of 23% for atoms, radicals and CO on bare metals, 31% for other molecules there and 41% on bare conducting compounds. Against the RPA on its own structures, on Cu, Ru, Mo and TiN, r²SCAN+rVV10 bound molecules more strongly by 0.42 eV on average (44%, in 38 cases), and atoms and radicals by 0.45 eV (12%, in 17). rev-vdW-DF2 did so by 21% and 13%. In 70 random cases, two searches that were at least as thorough as this one differed by over 0.05 eV in five (by up to 1.2 eV, or about 50%), and in a sixth only one of them found a minimum with the molecule whole. So a lower structure is missed in a few per cent or more. In 25 cases, 1.3 to 2 times the area moved the energy by 0.02 eV on average (1%), and 0.19 at most. On ten metallic faces two more held layers moved CO's and O's energies by 0.06 eV on average (2%), and by 0.13 at most.", "adsorption_energy_eV": {"r²SCAN+rVV10": -2.08, "rev-vdW-DF2": -1.69, "vdW-DF2": -1.01}, "agreement": "The 3 functionals agree on the sign. They span 1.07 eV, or 51% of r²SCAN+rVV10's value.", "in_r²SCAN+rVV10": {"geometry": {"about": "A bond here is a distance within 0.4 Å of the sum of two covalent radii, or 0.3 Å with H.", "binding": "Its Hf is bonded to 1 O and 1 Pt of the surface; 3 of its Cl are each bonded to 1 Pt of the surface. Within the slab 2 Pt–O bonds opened.", "bonds_to_the_surface": {"adsorbate Hf (which had bonds to 4 Cl) to surface O (which had bonds to 3 Pt)": {"ang": [1.87], "bond_index_ICOBI": [1.23]}, "adsorbate Cl (which had bonds to 1 Hf) to surface Pt (which had 1 O among its neighbours)": {"ang": [2.42, 2.48], "bond_index_ICOBI": [0.29, 0.25]}, "adsorbate Cl (which had bonds to 1 Hf) to surface Pt": {"ang": [2.42], "bond_index_ICOBI": [0.29]}, "adsorbate Hf (which had bonds to 4 Cl) to surface Pt (which had 1 O among its neighbours)": {"ang": [3.16], "bond_index_ICOBI": [0.13]}}, "height_of_its_lowest_Cl_over_the_outermost_O_ang": 1.08, "its_most_changed_bonds_free_and_adsorbed_ang": {"Hf–Cl": [[2.3, 2.537], [2.3, 2.532], [2.3, 2.518], [2.3, 2.313]]}, "largest_move_in_the_slab_but_for_H_ang": {"O": 2.19}, "shortest_distance_to_its_periodic_images_ang": 7.19}, "parts_of_the_energy_eV": {"straining_the_slab": 2.45, "straining_the_adsorbate": 2.31, "joining_the_two_in_those_shapes": -6.84}, "rVV10's_term_within_the_whole_eV": -0.79, "bader_charges_e": {"net_on_the_adsorbate's_atoms": 0.31, "at_its_closest_bonds_before_and_after": {"surface O (which had bonds to 3 Pt)": [-0.74, -0.99], "surface Pt": [-0.06, 0.09], "adsorbate Hf (which had bonds to 4 Cl)": [2.39, 2.43], "adsorbate Cl (which had bonds to 1 Hf)": [-0.6, -0.5]}}, "dipole_of_the_free_adsorbate_debye": 0.01, "work_function_clean_and_covered_eV": [5.89, 6.14], "d_band_centre_of_the_clean_site_from_the_fermi_level_eV": {"Pt": -2.85}, "vibrations": {"about": "Harmonic and unscaled. The slab is fixed but for atoms bonded to the adsorbate (unless 6.5 or more times as heavy as their partner), so some modes are partly the slab's. The zero-point change is with all of it fixed. The adsorbed list has only modes with over 12% of their kinetic energy on the adsorbate, so it may lack the Hf–O stretching against the surface, in which mostly the slab's lighter atom moves. Modes against the surface are rough, and those under 100 cm⁻¹ aren't listed.", "free_per_cm": [398, 396, 396, 383, 103, 103, 103, 103, 103], "adsorbed_per_cm": [383, 269, 258, 239, 223, 215, 197, 177, 131, 122], "change_of_zero_point_energy_on_adsorption_eV": 0.03}, "other_relaxed_structures": [{"binding": "Its Hf is bonded to 1 O of the surface; 2 of its Cl are each bonded to 1 Pt of the surface.", "closest_bonds": ["adsorbate Hf (which had bonds to 4 Cl) to surface O (which had bonds to 3 Pt), 2.08 Å", "adsorbate Cl (which had bonds to 1 Hf) to surface Pt, 2.46 Å"], "energy_from_the_same_zero_eV": -2.01}, {"binding": "Its Hf is bonded to 1 O and 1 Pt of the surface; 2 of its Cl are each bonded to 1 Pt of the surface. Within the slab 1 Pt–O bond opened.", "closest_bonds": ["adsorbate Hf (which had bonds to 4 Cl) to surface O (which had bonds to 3 Pt), 2.04 Å", "adsorbate Hf (which had bonds to 4 Cl) to surface Pt (which had 1 O among its neighbours), 2.83 Å"], "energy_from_the_same_zero_eV": -1.95}, {"binding": "Its Hf is bonded to 1 O and 2 Pt of the surface; 2 of its Cl are each bonded to 1 Pt of the surface. Within the slab 2 Pt–O bonds opened.", "closest_bonds": ["adsorbate Hf (which had bonds to 4 Cl) to surface O (which had bonds to 3 Pt), 1.90 Å", "adsorbate Hf (which had bonds to 4 Cl) to surface Pt (which had 1 O among its neighbours), 2.99 Å"], "energy_from_the_same_zero_eV": -1.93}], "structure": {"about": "In Å, from the slab's nearest atom, with z along the outward normal.", "cell_ang": [[11.102, 0.0, 0.0], [-5.551, 9.615, 0.0], [0.0, 0.0, 29.0]], "adsorbate": ["Hf 0.85 1.43 0.87", "Cl 3.12 0.37 0.49", "Cl -1.23 2.84 0.53", "Cl 0.66 1.07 3.14", "Cl 2.04 3.61 0.45"], "nearest_atoms_of_the_slab": ["O 0.00 0.00 0.00", "Pt -1.09 2.79 -1.89", "Pt 3.06 0.38 -1.93", "Pt 1.66 2.80 -1.86", "Pt 0.24 0.38 -1.96", "Pt 3.06 5.17 -2.05", "O 5.83 2.01 -0.84", "O 3.05 -2.82 -0.84", "Pt 0.27 5.21 -2.08", "Pt 4.40 2.86 -2.03", "O 3.05 6.81 -0.85", "Pt -3.83 2.84 -2.00", "Pt -2.50 5.14 -1.99", "Pt 5.83 0.34 -1.96", "Pt 4.49 -1.99 -1.96", "Pt 1.60 -2.01 -2.03", "Pt -2.52 0.40 -2.09"]}}, "as_the_other_functionals_relaxed_it": {"rev-vdW-DF2": {"lattice_longer_by_percent": 0.7, "bond_from_its_Hf_to_O_ang": 1.88}, "vdW-DF2": {"lattice_longer_by_percent": 4.9, "binding": "Its Hf is bonded to 1 O and 1 Pt of the surface; 2 of its Cl are each bonded to 1 Pt of the surface. Within the slab 2 Pt–O bonds opened.", "bond_from_its_Hf_to_O_ang": 1.92}}, "orbital_levels_from_the_vacuum_eV": {"about": "An empty level within 1.2 eV of the vacuum is left out.", "r²SCAN+rVV10": {"free_adsorbate": {"highest_filled": -8.66, "lowest_empty": -2.77}}}, "runs_below": "They are those on the slab with its adsorbate, and any that ran out of memory. The references' had like inputs, and are left out with their warnings. The first steps were stopped after six on purpose, which the DFT code can call a failure.", "run_times": ["relaxations with a learned potential, and not DFT (73 atoms): 23 s on one shared H100.", "search for poses with the learned potential PET-MAD-S 1.6.0 and D3 (73 atoms): 971 s on 16 vCPUs (AMD EPYC).", "r²SCAN+rVV10 first steps from several poses in the DFT code, 3 runs (73 atoms): 602 to 1,318 s each on 8 vCPUs (AMD EPYC).", "r²SCAN+rVV10 relaxation (73 atoms): 278 s on 8 vCPUs (AMD EPYC).", "r²SCAN+rVV10 forces at displaced structures, for vibrations, in the DFT code (73 atoms): 5,870 s on 8 vCPUs (AMD EPYC).", "run in the DFT code that needed more memory: 670 s on 8 vCPUs (AMD EPYC).", "r²SCAN+rVV10 single point (73 atoms): 550 s on 16 vCPUs (AMD EPYC).", "r²SCAN+rVV10 single point, 3 runs (73 atoms): 628 to 805 s each on 8 vCPUs (AMD EPYC).", "rev-vdW-DF2 relaxation (73 atoms): 174 s on 8 vCPUs (AMD EPYC).", "rev-vdW-DF2 single point (73 atoms): 124 s on 8 vCPUs (AMD EPYC).", "vdW-DF2 relaxation (73 atoms): 401 s on 8 vCPUs (AMD EPYC).", "vdW-DF2 single point (73 atoms): 100 s on 16 vCPUs (AMD EPYC)."]}